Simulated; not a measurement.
{"formula": "CuCdPu2O8", "space_group": "Cmmm", "property": "band gap", "method": {"name": "HSE06, without phonons or spin–orbit coupling", "program": "dft", "known_error": "We have no test on such magnets, and in our tests on four magnetic dioxides of actinides HSE06 missed the measured gap by 0.3 eV on average."}, "notes": ["The least direct gap is taken within one spin.", "HSE06's band edges were sought on its k-mesh, at points where the ground state's bands lie at or near their edges, and where its own levels pointed to a narrower gap. So a place that symmetry doesn't fix is usually taken from those bands, and is only rough.", "HSE06 can hold up moments and open a false gap in a compound of more than divalent copper that is really a metal.", "Spin–orbit coupling, which is left out, splits a partly filled f shell, and may change this gap markedly.", "Coordinates of k are in the reciprocal axes of the conventional cell.", "The remaining notes are on the crystal's structure and ground state.", "A partly filled 5f shell has several states in r²SCAN, and a calculation can end in one that is up to 0.1 eV per atom above the lowest, with another gap and another ranking of the magnetic orders.", "r²SCAN puts the filled 5f levels of plutonium too high and the empty ones too low, so the real gap may be much wider than r²SCAN's, as it was by 1.5 to 2 eV in our tests of three dioxides.", "r²SCAN can choose the wrong magnetic order, or give one to a crystal that really has none."], "caution": "The crystal's structure or ground state is in some doubt; see the notes after the results.", "structure": {"cell": {"a": 6.65, "b": 6.637, "c": 7.027}, "sites": [["Cu", "2a", 0, 0, 0], ["Cd", "2d", 0, 0, 0.5], ["Pu", "4l", 0, 0.5, 0.2447], ["O", "4i", 0, 0.2939, 0], ["O", "4j", 0, 0.3153, 0.5], ["O", "8o", 0.2169, 0, 0.2365]], "relaxed_in": "r²SCAN", "starting_structure": "a calculated one from the Alexandria database"}, "values": {"band_gap_eV": 2.21, "gap_type": "indirect", "valence_top_at": "near k = (0.58, 0.42, 0.37)", "conduction_bottom_at": "zone-boundary point k = (1, 0, 0.5)", "least_direct_gap_eV": 2.29, "least_direct_gap_at": "zone-boundary point k = (1, 0, 0.5)", "band_gap_with_spin_orbit_eV": null}, "ground_state": {"method": "r²SCAN", "program": "dft", "energy_above_hull_meV_per_atom": 78, "band_gap_eV": 0.24, "band_gap_with_spin_orbit_eV": 0.23, "magnetic_order": "ferrimagnetic", "kind_of_order_is_decided_in_this_method": false}, "notes_on_the_results": {"notes": ["Both edges belong to the majority spin.", "HSE06 with spin–orbit coupling isn't set up here for magnets. The change that the coupling makes in r²SCAN would leave a gap of 2.20 eV, but what it does to this partly filled shell there needn't hold in HSE06.", "The remaining notes are on the crystal's structure and ground state.", "The ground state's moments on plutonium are the spins alone, without the orbital moments that spin–orbit coupling brings. The real moments on plutonium, and their order, may be quite different, or they may vanish.", "The magnetic order is undecided, since the lowest states are too close to rank with confidence.", "The gap depends on the order: in r²SCAN and on the same k-points, another state, with opposed spins and no net moment, has a gap that is 0.32 eV wider.", "A distortion to a lower symmetry strains the crystal by up to 0.6% and shifts atoms by up to 0.08 Å, which is averaged out in the structure that is given."]}, "run_times": {"this_property": ["HSE06 single point with band energies, 2 runs (12 atoms, 60 k-points, bands at 8 k-points, spin-polarised): 2.3 to 7.4 min each on 16 vCPUs.", "PBEsol+U single point, 6 runs (12 atoms, 18 k-points, spin-polarised): 19 to 41 s each on 4 vCPUs (Intel Xeon), summing to 2.9 min.", "PBEsol+U search for the lowest filling of the orbitals (12 atoms, 18 k-points, spin-polarised, light settings): 2.6 min on 4 vCPUs (Intel Xeon).", "Together these used 3.0 vCPU-hours."]}}